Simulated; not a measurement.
{"formula": "SnP2S6", "space_group": "R3", "property": "relaxed structure and ground state", "method": {"name": "rev-vdW-DF2", "program": "VASP 6.6.1", "in_general": "The crystal is relaxed with density functional theory in VASP, a plane-wave PAW code, using rev-vdW-DF2, a nonlocal van der Waals functional, with spin. DFT starts from a learned potential's guess (PET-MAD or PET-OMat) where that lies near the starting structure, and from the starting structure too where the guess goes far. A few collinear magnetic orders are tried wherever a moment survives, and the relaxation keeps the starting symmetry unless such an order lowers it. All this is at 0 K, for perfectly ordered crystals, without zero-point energy, spin–orbit coupling or a Hubbard U. VASP gives the energies, forces and stresses, and our own optimiser moves the atoms and the cell, with the stress corrected for the finite cutoff."}, "values": {"volume_Å3_per_atom": 22.59, "density_g_per_cm3": 3.05, "formation_energy_eV_per_atom": -0.302, "band_gap_eV": 1.06, "least_direct_gap_eV": 1.27, "magnetic_order": "none"}, "structure": {"cell": {"a": 6.034, "c": 19.344}, "sites": [["Sn", "3a", 0, 0, 0], ["P", "3a", 0, 0, 0.2745], ["P", "3a", 0, 0, 0.3903], ["S", "9b", 0.0079, 0.3402, 0.0856], ["S", "9b", 0.0092, 0.672, 0.9133]], "relaxed_in": "rev-vdW-DF2", "starting_structure": "a calculated one from the Materials Project", "before_relaxation": {"space_group": "R3", "cell": {"a": 6.059, "c": 20.255}, "sites": [["Sn", "3a", 0, 0, 0], ["P", "3a", 0, 0, 0.2782], ["P", "3a", 0, 0, 0.3877], ["S", "9b", 0.0183, 0.3397, 0.0816], ["S", "9b", 0.0191, 0.6808, 0.9179]]}}, "notes_on_the_results": {"notes": ["Relaxed SnP₂S₆: space group R3, 9 atoms in the primitive cell, 22.59 Å³ per atom, 3.05 g/cm³", "Neighbours: Sn has 6 S at 2.62 Å [SnS₆ octahedron, angles 83 to 98°]. P1 has 3 S at 2.04 Å and 1 P at 2.24 Å. P2 has 3 S at 2.04 Å and 1 P at 2.24 Å. S1 has 1 P at 2.04 Å and 1 Sn at 2.62 Å (P–S–Sn 102°). S2 has 1 P at 2.04 Å and 1 Sn at 2.62 Å (P–S–Sn 103°).", "The strongest bonds, judged by their lengths, form layers, and the shortest contact between those is S–S at 3.70 Å.", "Formation energy: −0.302 eV per atom, from grey Sn (space group Fd-3m), black P (space group Cmce; measured enthalpies usually start from red P or else from white P, which lies higher) and orthorhombic S₈ (space group Fddd).", "Magnetism: no moments survive from a start with parallel spins.", "Band gap (rev-vdW-DF2): 1.06 eV, indirect, from a point near k = (0.67, −0.34, 0.27) to Γ. The least direct gap is 1.27 eV, at a point near k = (0.65, −0.34, 0.23). Here k is in the reciprocal axes of the conventional cell."]}, "run_times": {"this_calculation": ["VASP, rev-vdW-DF2 single point (9 atoms, 25 k-points, spin-polarised, light settings): 26 s on 16 vCPUs (AMD EPYC).", "The learned potential PET-OMat, finite-difference Hessian to precondition DFT's relaxation, 2 runs (9 atoms): 8 s each on 4 vCPUs (Intel Xeon).", "VASP, rev-vdW-DF2 relaxation, 2 runs (9 atoms): 99 s (25 k-points, 5 steps) and 1.8 min (100 k-points, 3 steps) on 16 vCPUs (AMD EPYC).", "VASP, rev-vdW-DF2 single point with band energies (9 atoms, 4×4×4 k-mesh, bands at 127 k-points): 74 s on 16 vCPUs (AMD EPYC).", "Together these used 83 vCPU-minutes."]}}